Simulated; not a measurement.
{"material": "amorphous SiO₂/largely crystalline HfO₂ with an oxide layer of 50% Gd and 50% Sm, at 3.6×10¹⁴ cations/cm²", "family": "thinner and thicker dipole layers between amorphous silica and largely crystalline hafnia", "design": {"dopant": "Sm", "codopant": "Gd", "share": 50, "cations": 4}, "added_cations_1e14_per_cm2": {"Gd": 1.81, "Sm": 1.81}, "method": "Learned potentials made this structure. NEP89 quenched the two films, and PET-MAD relaxed them, and then, with every mass set to 25 u, melted the middle of the stack at 5000 K, held it at 3200 K for 4.5 ps, cooled it to 1400 K in 9 ps and then to 100 K, and relaxed it. r²SCAN in VASP at 420 eV (PAW, Γ point, dipole correction) then relaxed it for up to 12 steps, towards 0.12 eV/Å. Atoms tagged 0 stayed where the potentials put them, and those tagged 2 moved as one body. A threshold shift is the vacuum step of a blank, which is the same stack with a layer of HfO₂, less this stack's. The learned potential is poor for open 4f shells, so it melted Y in place of Gd, and only the DFT relaxation tells the two apart. There Gd is trivalent, with its 4f electrons held in the core, so their levels are left out of the gap. The learned potential is poor for open 4f shells, so it melted Y in place of Sm, and only the DFT relaxation tells the two apart. There Sm is trivalent, with its 4f electrons held in the core, so their levels are left out of the gap. Our DFT code has no PAW file of Eu, Gd or Yb with 4f in the core, so VASP calculated these cells. The undoped ones are our DFT code's. The blank's layer has as many cations as this one. What HSE06 adds to the blank is taken from a blank with eight. No cell was tested for whether bonds still join the silica to the hafnia.", "check_against_measurements": "At this dose the method failed its check. With La, Al and Y, mean shifts from the blank were 0.165 V off, where predicting no shift gives 0.166, though the three came out in the measured order. From the stack with no layer, which wasn't the check's zero, they were 0.05 V off. The measured values were interpolated or scaled from other doses, and the other elements and quantities are unchecked at this one. Measured with Gd alone, in other stacks: about −0.35 V from a cap of unknown dose, though +0.11 V without the gate's silicon overlayer (Caraveo-Frescas et al., Applied Physics Letters, 2012). No measured shift was compared for Sm.", "limits": "There is no silicon channel, gate metal or fixed charge, and the layer was put at the interface by hand. The potentials have no explicit long-range electrostatics. PET-MAD's energies favour large dipoles more than r²SCAN's do, so it probably exaggerates differences between layers. The slab's free faces can set its gap. The melt's height is fixed by an assumed volume for each oxide, which the added thickness mostly repeats.", "note": "This is one small glass. Its step scatters from glass to glass by 0.6 to 1.2 V, depending on the layer, so only the mean of many is a prediction. A state's shares are of its weight inside VASP's PAW spheres, and another division would give other shares.", "caution": "Some of these results are doubtful; see the notes after them.", "zero_of_the_shifts": "The blank only adds HfO₂ to HfO₂, which should shift nothing, yet its vacuum step lies 0.21 ± 0.05 V from that of the stack with no layer, for an unknown cause. So the zero of these shifts is unsure by about that much, and those from the blank were mostly more negative than the measured ones.", "threshold_shift_of_all_cells_V": {"mean": -0.301, "standard_error": 0.076, "cells": 128, "mean_from_the_stack_with_no_layer": -0.088}, "r2SCAN": {"vacuum_step_hafnia_less_silica_eV": -2.026, "slab_gap_eV": 4.051, "highest_filled_state_shares": {"Si": 0.01, "O": 0.97, "Hf": 0.01, "Gd": 0.0, "Sm": 0.01}, "lowest_empty_state_shares": {"Si": 0.0, "O": 0.15, "Hf": 0.85, "Gd": 0.0, "Sm": 0.0}, "threshold_shift_V": 0.495, "largest_force_left_eV_per_angstrom": 0.144, "dopants": {"Gd": {"effective_coordination_number": 5.33, "oxygen_bond_angstrom": 2.289, "share_of_its_oxygens_on_Si": 0.09, "share_of_its_oxygens_on_Hf": 0.91}, "Sm": {"effective_coordination_number": 4.45, "oxygen_bond_angstrom": 2.292, "share_of_its_oxygens_on_Si": 0.9, "share_of_its_oxygens_on_Hf": 0.3}}, "Si_O_Si_bridges": 42, "oxygens_on_one_Si": 12, "O_O_bonds": 0}, "structure_from_the_learned_potentials": {"cell_angstrom": [10.5, 10.5, 28.0], "elements": "Si O O Si O O O O O O O O O O Si O O O O Si O Si O Si O O O Si O O Si O Si Si O O O O O Si O O Si Si Si Si Si O O O O O O Si Si O O O Si Si Si Si O O O O O O Si Si O O O O Hf O O Hf Hf O O Hf O O O O O Hf Hf O O Hf Hf O O Hf O O O O O Hf O O O Hf Hf Hf O O Hf O O O Hf O O O O O O O O Hf O Hf Hf Hf Hf O O O O O O O O Hf Hf Hf Hf O O O Gd Gd O O Sm O O O O Sm", "tags": "1001111100110100100000001010110110011001000101000001100100111100111110012212212222211111122211212111212122211212122211221122112121112212122211111111111111", "positions_angstrom": [[5.481, 5.263, 10.026], [6.033, 1.217, 6.436], [3.886, 8.082, 8.752], [1.767, 3.993, 13.354], [1.069, 0.505, 12.161], [0.494, 6.588, 11.965], [2.107, 8.563, 12.366], [6.624, 4.184, 10.359], [4.447, 2.524, 8.163], [1.002, 2.716, 5.4], [4.138, 4.47, 10.573], [7.935, 2.698, 12.048], [8.086, 0.843, 8.122], [1.488, 7.924, 9.889], [3.244, 1.565, 8.693], [6.092, 9.52, 7.969], [0.645, 4.052, 12.157], [9.304, 9.105, 8.171], [6.905, 5.936, 6.165], [1.547, 9.244, 6.003], [5.449, 5.414, 8.415], [9.769, 4.477, 8.632], [0.288, 3.91, 7.532], [2.596, 6.413, 6.126], [7.722, 9.44, 10.223], [10.462, 9.365, 5.724], [9.775, 0.539, 10.16], [6.982, 0.121, 7.139], [1.136, 3.126, 14.561], [4.74, 7.91, 13.22], [2.14, 1.703, 6.014], [9.247, 1.252, 15.409], [5.584, 7.739, 14.571], [4.805, 9.402, 8.94], [7.857, 9.764, 6.07], [8.951, 3.404, 9.555], [6.88, 6.746, 14.323], [8.753, 5.523, 7.942], [1.642, 5.239, 5.528], [3.718, 3.02, 11.174], [5.622, 3.816, 6.264], [9.032, 7.354, 6.107], [8.516, 5.862, 6.378], [10.061, 0.064, 11.689], [4.952, 2.414, 6.612], [2.127, 10.13, 13.014], [9.152, 8.893, 6.536], [4.192, 6.049, 6.107], [2.104, 0.169, 5.462], [2.278, 7.878, 5.421], [9.487, 4.816, 5.517], [2.784, 2.161, 10.122], [10.126, 8.922, 11.581], [5.515, 5.344, 6.779], [2.284, 7.912, 8.504], [5.043, 9.759, 10.608], [2.138, 6.531, 7.681], [2.01, 1.713, 7.65], [8.698, 10.226, 9.222], [0.921, 8.004, 11.375], [10.418, 5.22, 11.342], [8.062, 3.789, 10.885], [3.814, 0.082, 8.53], [1.738, 9.137, 7.607], [0.204, 5.239, 9.748], [9.052, 0.417, 12.868], [5.808, 6.681, 10.689], [4.965, 1.971, 11.367], [4.995, 0.446, 11.908], [0.465, 4.179, 5.942], [3.65, 2.209, 5.665], [6.325, 0.194, 12.766], [7.503, 10.019, 22.534], [2.255, 3.008, 22.551], [8.14, 8.532, 18.5], [2.256, 10.013, 22.539], [4.699, 6.505, 22.6], [2.323, 8.111, 18.386], [6.128, 3.008, 21.06], [9.943, 3.012, 22.597], [7.503, 3.016, 22.528], [0.883, 10.014, 21.068], [9.944, 6.515, 22.591], [3.434, 6.202, 18.338], [0.977, 6.552, 18.919], [8.865, 6.543, 18.705], [6.421, 3.054, 18.866], [7.878, 1.762, 13.757], [7.694, 4.796, 18.396], [2.255, 6.515, 22.55], [4.699, 3.003, 22.595], [0.885, 3.015, 21.076], [2.084, 4.65, 18.446], [6.714, 1.115, 16.855], [10.268, 4.763, 20.782], [5.528, 9.949, 17.078], [2.292, 8.261, 20.588], [1.482, 7.708, 16.574], [4.149, 8.588, 17.798], [6.206, 4.933, 16.833], [7.54, 8.263, 20.583], [10.233, 3.017, 15.942], [10.266, 8.264, 20.776], [5.728, 9.227, 15.227], [2.294, 4.766, 20.595], [8.798, 8.264, 22.165], [3.547, 1.256, 22.173], [7.875, 1.392, 18.47], [3.366, 3.294, 17.802], [7.541, 4.771, 20.579], [2.308, 1.429, 18.298], [4.698, 10.006, 22.598], [4.033, 0.834, 17.325], [9.944, 10.014, 22.591], [8.794, 1.263, 22.162], [7.538, 1.264, 20.576], [8.83, 3.603, 14.486], [6.282, 6.235, 19.043], [10.267, 1.266, 20.778], [5.012, 1.256, 20.776], [1.536, 9.977, 18.66], [6.536, 10.051, 18.938], [5.017, 4.76, 20.785], [3.547, 8.255, 22.173], [0.984, 1.533, 16.846], [5.147, 6.735, 17.51], [8.795, 4.763, 22.165], [10.239, 6.524, 17.189], [6.129, 10.009, 21.065], [0.768, 4.722, 16.918], [6.665, 8.114, 17.274], [9.392, 8.299, 16.809], [2.291, 1.268, 20.588], [5.015, 8.257, 20.782], [4.54, 6.881, 15.549], [7.505, 6.514, 22.544], [9.11, 10.341, 18.293], [0.886, 6.514, 21.073], [6.134, 6.51, 21.07], [3.55, 4.756, 22.178], [7.347, 4.856, 15.04], [8.853, 3.066, 17.862], [6.325, 3.114, 14.819], [1.129, 2.972, 19.059], [0.056, 10.141, 16.224], [5.278, 2.783, 16.849], [3.612, 0.185, 12.738], [2.19, 5.457, 13.898], [6.576, 8.373, 11.657], [8.802, 5.116, 11.548], [1.709, 9.754, 14.539], [3.015, 3.235, 12.611], [8.709, 5.32, 16.471], [2.67, 7.412, 14.377]]}, "structure_after_r2SCAN": {"cell_angstrom": [10.5, 10.5, 28.0], "elements": "Si O O Si O O O O O O O O O O Si O O O O Si O Si O Si O O O Si O O Si O Si Si O O O O O Si O O Si Si Si Si Si O O O O O O Si Si O O O Si Si Si Si O O O O O O Si Si O O O O Hf O O Hf Hf O O Hf O O O O O Hf Hf O O Hf Hf O O Hf O O O O O Hf O O O Hf Hf Hf O O Hf O O O Hf O O O O O O O O Hf O Hf Hf Hf Hf O O O O O O O O Hf Hf Hf Hf O O O Gd Gd O O Sm O O O O Sm", "tags": "1001111100110100100000001010110110011001000101000001100100111100111110012212212222211111122211212111212122211212122211221122112121112212122211111111111111", "positions_angstrom": [[5.573, 5.21, 10.007], [6.033, 1.217, 6.436], [3.886, 8.082, 8.752], [1.899, 3.698, 13.278], [1.26, 0.295, 12.052], [0.605, 6.418, 12.013], [2.278, 8.383, 12.224], [6.722, 4.141, 10.364], [4.447, 2.524, 8.163], [1.002, 2.716, 5.4], [4.252, 4.41, 10.594], [7.983, 2.436, 11.895], [8.086, 0.843, 8.122], [1.458, 7.794, 9.846], [3.244, 1.565, 8.693], [6.092, 9.52, 7.969], [0.846, 3.84, 12.025], [9.304, 9.105, 8.171], [6.905, 5.936, 6.165], [1.547, 9.244, 6.003], [5.449, 5.414, 8.415], [9.769, 4.477, 8.632], [0.288, 3.91, 7.532], [2.596, 6.413, 6.126], [7.814, 9.563, 10.238], [10.462, 9.365, 5.724], [9.977, 0.448, 10.078], [6.982, 0.121, 7.139], [1.306, 2.697, 14.376], [4.951, 7.581, 13.089], [2.14, 1.703, 6.014], [9.426, 0.882, 15.341], [5.862, 7.307, 14.382], [4.805, 9.402, 8.94], [7.857, 9.764, 6.07], [8.998, 3.334, 9.499], [7.179, 6.372, 14.056], [8.753, 5.523, 7.942], [1.642, 5.239, 5.528], [3.859, 2.929, 11.133], [5.622, 3.816, 6.264], [9.032, 7.354, 6.107], [8.516, 5.862, 6.378], [10.244, -0.1, 11.582], [4.952, 2.414, 6.612], [2.319, 9.93, 12.91], [9.152, 8.893, 6.536], [4.192, 6.049, 6.107], [2.104, 0.169, 5.462], [2.278, 7.878, 5.421], [9.487, 4.816, 5.517], [2.821, 2.141, 10.136], [10.213, 8.749, 11.554], [5.515, 5.344, 6.779], [2.284, 7.912, 8.504], [5.145, 9.685, 10.583], [2.138, 6.531, 7.681], [2.01, 1.713, 7.65], [8.775, 10.269, 9.186], [1.005, 7.823, 11.356], [10.53, 5.044, 11.362], [8.135, 3.632, 10.856], [3.814, 0.082, 8.53], [1.738, 9.137, 7.607], [0.192, 5.216, 9.764], [9.243, 0.221, 12.766], [5.956, 6.628, 10.623], [5.086, 1.848, 11.24], [5.137, 0.348, 11.837], [0.465, 4.179, 5.942], [3.65, 2.209, 5.665], [6.449, 0.14, 12.751], [7.959, 9.546, 22.267], [2.711, 2.534, 22.284], [8.491, 8.033, 18.229], [2.711, 9.539, 22.272], [5.154, 6.031, 22.333], [2.691, 7.66, 18.152], [6.584, 2.535, 20.793], [10.398, 2.538, 22.33], [7.958, 2.542, 22.26], [1.338, 9.54, 20.8], [10.4, 6.042, 22.324], [3.798, 5.738, 18.078], [1.369, 6.096, 18.674], [9.267, 6.061, 18.462], [6.814, 2.591, 18.615], [8.001, 1.48, 13.597], [8.082, 4.346, 18.15], [2.711, 6.042, 22.283], [5.155, 2.529, 22.328], [1.34, 2.541, 20.809], [2.447, 4.191, 18.198], [7.017, 0.67, 16.599], [10.724, 4.289, 20.515], [5.852, 9.507, 16.862], [2.747, 7.787, 20.32], [1.805, 7.301, 16.38], [4.508, 8.122, 17.564], [6.594, 4.518, 16.613], [7.995, 7.789, 20.315], [10.45, 2.596, 15.786], [10.722, 7.791, 20.509], [6.075, 8.795, 15.015], [2.75, 4.292, 20.327], [9.253, 7.79, 21.897], [4.003, 0.782, 21.906], [8.214, 0.923, 18.186], [3.674, 2.82, 17.537], [7.997, 4.297, 20.311], [2.63, 0.967, 18.033], [5.154, 9.532, 22.331], [4.34, 0.355, 17.068], [10.4, 9.54, 22.323], [9.25, 0.79, 21.894], [7.994, 0.79, 20.309], [9.076, 3.2, 14.286], [6.704, 5.803, 18.795], [10.723, 0.793, 20.51], [5.467, 0.783, 20.509], [1.904, 9.518, 18.473], [6.901, 9.6, 18.682], [5.472, 4.286, 20.518], [4.003, 7.781, 21.906], [1.256, 1.117, 16.649], [5.514, 6.277, 17.293], [9.25, 4.289, 21.898], [10.621, 6.06, 16.953], [6.585, 9.535, 20.798], [1.091, 4.255, 16.735], [6.998, 7.668, 17.029], [9.697, 7.793, 16.564], [2.747, 0.794, 20.321], [5.471, 7.783, 20.515], [4.88, 6.404, 15.357], [7.96, 6.041, 22.277], [9.43, 9.854, 18.05], [1.341, 6.04, 20.806], [6.59, 6.036, 20.803], [4.006, 4.283, 21.911], [7.664, 4.502, 14.8], [9.214, 2.624, 17.673], [6.569, 2.818, 14.573], [1.518, 2.517, 18.822], [0.27, 9.74, 16.01], [5.571, 2.351, 16.578], [3.793, 0.03, 12.712], [2.207, 5.138, 13.923], [6.865, 8.256, 11.65], [8.93, 4.867, 11.649], [1.924, 9.493, 14.416], [3.241, 3.065, 12.614], [9.078, 4.862, 16.222], [2.894, 7.114, 14.23]]}, "notes_on_the_results": {"known_limit": "Where our DFT code holds a lanthanide's 4f shell in the core, it uses pslibrary's PAW files with an added f projector. That projector was set by agreement with VASP, so a repeat in VASP isn't wholly independent. "}, "run_times": ["melt and quench of 2 cells with the learned potential PET-MAD, 64 runs (154 atoms): 2,703 to 4,880 s each on 4 vCPUs (AMD EPYC).", "r²SCAN relaxation in VASP, 128 runs (154 atoms): 825 to 3,685 s each on 16 vCPUs (AMD EPYC, Intel Xeon).", "HSE06 single point in VASP, 4 runs (154 atoms): 1,452 to 1,565 s each on 16 vCPUs (AMD EPYC)."]}